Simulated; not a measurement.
{"formula": "Na2MnI2Cl2", "space_group": "C2/m", "property": "magnetic ground state among collinear orders", "method": {"name": "r²SCAN+U+rVV10 (U = 1.7 eV on Mn)", "program": "dft", "known_error": "On oxides and halides with a U in our tests, it told rightly whether a magnet has a net moment or is an antiferromagnet in 158 of 184, missed measured ordered moments by 0.3 μB on average, and gave an order to 10 of 11 that really have none. Its competing phases and elements may have used any of our builds. Put on one zero, their energies agreed within 0.13 meV per atom in nine of ten, but about one magnetic run in fifty ended in another state."}, "notes": ["The moments are spins alone, and a site's is that within a sphere whose radius is about 0.4 of its atom's shortest bond.", "The values with spin–orbit coupling rest on a further run, with no atom moved and the spins started along c. All the others leave it out.", "In our tests on five chlorides and bromides, the gap in r²SCAN with a U was up to 1.5 eV too narrow.", "With spin–orbit coupling a gap in r²SCAN+U+rVV10 is usually too narrow, so it needn't be nearer the real one than the gap without."], "caution": "Some of these results are doubtful; see the notes after them.", "values": {"magnetic_order": "antiferromagnetic", "kind_of_order_is_decided_in_this_method": true, "net_moment_μB_per_formula_unit": 0.0, "site_moments_μB": {"Mn": [4.42, -4.42]}, "with_spin_orbit": {"sizes_of_spin_moments_μB": {"Mn": 4.42}}, "without_it_on_the_same_k_points": {"sizes_of_spin_moments_μB": {"Mn": 4.42}}, "list_of_orders": [{"order": "the ground state's order (spins opposed in all of the Mn–Mn pairs at 4.26 Å, none at 7.17 Å and half at 7.41 Å)", "energy_meV_per_magnetic_atom": -1.6}, {"order": "spins opposed in all of the Mn–Mn pairs at 4.26 Å, all at 7.17 Å and half at 7.41 Å", "energy_meV_per_magnetic_atom": -1.4}, {"order": "spins opposed in none of the Mn–Mn pairs at 4.26 Å, none at 7.17 Å and all at 7.41 Å", "energy_meV_per_magnetic_atom": -0.7}, {"order": "spins opposed in none of the Mn–Mn pairs at 4.26 Å, all at 7.17 Å and all at 7.41 Å", "energy_meV_per_magnetic_atom": -0.7}, {"order": "parallel spins", "energy_meV_per_magnetic_atom": 0}]}, "structure": {"cell": {"a": 14.189, "b": 4.255, "c": 7.168, "beta": 112.06}, "sites": [["Na", "4i", 0.236, 0, 0.7238], ["Mn", "2a", 0, 0, 0], ["I", "4i", 0.4078, 0, 0.1709], ["Cl", "4i", 0.1505, 0, 0.313]], "relaxed_in": "r²SCAN+U+rVV10 (U = 1.7 eV on Mn)", "starting_structure": "a calculated one from the Alexandria database"}, "ground_state": {"method": "r²SCAN+U+rVV10", "program": "dft", "energy_above_hull_meV_per_atom": 42}, "notes_on_the_results": {"notes": ["By their coarse meshes of k-points, the list's energies can be several meV off.", "Spins are opposed in all of the Mn–Mn pairs at 4.26 Å. The spins form alternating (110) layers, 4.0 Å apart.", "This is the lowest state found from six collinear starts. The list's distances and energies, per Mn, are from rougher runs with fewer k-points, on the structure relaxed from parallel spins. With the full k-points, and relaxed only where that promised a gain, this state lies 1.5 meV per Mn below parallel spins. Relaxing this order promised next to no gain, so its structure is the one to which the parallel start relaxed. The list leaves out further states, from −0.5 up."]}}